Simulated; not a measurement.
{"material": "amorphous SiO₂/largely crystalline HfO₂ with an oxide layer of 50% Ho and 50% Lu", "family": "dipole layers between amorphous silica and largely crystalline hafnia", "design": {"dopant": "Lu", "codopant": "Ho", "share": 50}, "added_cations_1e14_per_cm2": {"Ho": 3.63, "Lu": 3.63}, "method": "Learned potentials made this structure. NEP89 quenched the two films, and PET-MAD relaxed them, and then, with every mass set to 25 u, melted the middle of the stack at 5000 K, held it at 3200 K for 4.5 ps, cooled it to 1400 K in 9 ps and then to 100 K, and relaxed it. r²SCAN in our DFT code at 500 eV (PAW, Γ point, dipole correction) then relaxed it for up to 12 steps, towards 0.12 eV/Å. Atoms tagged 0 stayed where the potentials put them, and those tagged 2 moved as one body. The undoped stacks' and crystalline oxides' values were calculated beforehand in our DFT code, with the same PAW files. A threshold shift is the vacuum step of a blank, which is the same stack with a layer of HfO₂, less this stack's. The learned potential is poor for open 4f shells, so it melted Y in place of Ho, and only the DFT relaxation tells the two apart. There Ho is trivalent, with its 4f electrons held in the core, so their levels are left out of the gap.", "check_against_measurements": "This method missed its check: for six elements, differences between mean shifts were 0.32 V off, where 0.25 was allowed and predicting no change gives 0.44. That supports a large change's direction, and not its size. The other quantities are unchecked. No measured shift was compared for Ho. No measured shift was compared for Lu.", "limits": "There is no silicon channel, gate metal or fixed charge, and the layer was put at the interface by hand. The potentials have no explicit long-range electrostatics. PET-MAD's energies favour large dipoles more than r²SCAN's do, so it probably exaggerates differences between layers. The slab's free faces can set its gap. The melt's height is fixed by an assumed volume for each oxide, which the added thickness mostly repeats.", "note": "This is one small glass. Its step scatters from glass to glass by 0.6 to 1.2 V, depending on the layer, so only the mean of many is a prediction. A state's shares are as our DFT code divides it among the atoms, and another division would give other shares.", "caution": "Some of these results are doubtful; see the notes after them.", "zero_of_the_shifts": "The blank only adds HfO₂ to HfO₂, which should shift nothing, yet its vacuum step lies 0.26 ± 0.05 V from that of the stack with no layer, for an unknown cause. So the zero of these shifts is unsure by about that much, and those from the blank were mostly more negative than the measured ones. This layer's mean shift is negative from the blank and positive from the stack with no layer, so the calculation doesn't show which way it moves a threshold.", "threshold_shift_of_all_cells_V": {"mean": -0.219, "standard_error": 0.072, "cells": 128, "mean_from_the_stack_with_no_layer": 0.046}, "r2SCAN": {"vacuum_step_hafnia_less_silica_eV": -0.037, "slab_gap_eV": 3.692, "highest_filled_state_shares": {"O": 0.94, "Si": 0.0, "Hf": 0.04, "Ho": 0.0, "Lu": 0.02}, "lowest_empty_state_shares": {"O": 0.6, "Si": 0.11, "Hf": 0.03, "Ho": 0.24, "Lu": 0.02}, "threshold_shift_V": -0.913, "largest_force_left_eV_per_angstrom": 0.081, "dopants": {"Ho": {"effective_coordination_number": 4.8, "oxygen_bond_angstrom": 2.267, "share_of_its_oxygens_on_Si": 0.56, "share_of_its_oxygens_on_Hf": 0.5}, "Lu": {"effective_coordination_number": 5.58, "oxygen_bond_angstrom": 2.217, "share_of_its_oxygens_on_Si": 0.25, "share_of_its_oxygens_on_Hf": 0.8}}, "Si_O_Si_bridges": 42, "oxygens_on_one_Si": 13, "O_O_bonds": 0}, "structure_from_the_learned_potentials": {"cell_angstrom": [10.5, 10.5, 29.0], "elements": "O O O O Si O O Si O O O Si O O Si O O Si O O O O O O O O O O Si O Si O Si O O Si O Si O O O O Si O Si O O Si O O Si Si Si O O Si O O O O O Si Si O Si Si O Si Si Si O O O O O O O O O O Hf Hf Hf Hf Hf O Hf O O Hf Hf O O O O O O O O Hf O O O Hf Hf O Hf O O Hf Hf O Hf O O Hf O O O O O O Hf O O Hf Hf Hf O O Hf Hf Hf O Hf O O O O O O O O O Ho Lu O O Ho O Lu O O Ho O O O Lu O Lu O O Ho O", "tags": "01000010101100001000110010110110011101110110101010101000111111100011011021212121222121112212122222112212122111122221211112211211211122221111122111111111111111111111", "positions_angstrom": [[1.927, 1.31, 7.642], [2.692, 8.064, 19.24], [3.949, 4.829, 5.87], [0.362, 1.265, 5.521], [1.901, 1.433, 6.009], [4.692, 8.739, 5.386], [6.318, 8.784, 11.986], [2.369, 4.428, 6.0], [8.926, 3.906, 10.819], [0.579, 6.617, 7.444], [10.478, 8.534, 14.678], [2.853, 1.379, 15.115], [9.398, 4.539, 7.221], [5.057, 4.369, 8.071], [8.849, 8.543, 6.066], [2.846, 0.21, 5.494], [8.406, 9.263, 13.058], [0.757, 1.27, 8.758], [10.086, 7.746, 5.345], [2.122, 8.178, 5.865], [9.379, 10.44, 11.124], [8.016, 5.754, 12.308], [7.41, 8.107, 5.433], [7.438, 3.297, 8.447], [5.475, 2.552, 10.198], [5.612, 6.641, 6.68], [4.67, 8.395, 9.938], [1.102, 9.136, 11.955], [5.364, 5.053, 6.64], [2.523, 8.483, 16.124], [5.594, 0.946, 10.516], [6.166, 9.104, 7.504], [8.04, 3.655, 6.97], [1.602, 6.542, 14.265], [0.256, 5.105, 9.544], [8.839, 7.986, 9.248], [9.86, 1.13, 7.953], [10.322, 2.041, 14.661], [5.784, 4.259, 13.459], [0.584, 2.546, 9.771], [2.357, 2.89, 5.447], [7.768, 8.888, 10.072], [9.385, 9.671, 14.316], [6.804, 4.389, 6.159], [0.137, 3.866, 10.58], [1.598, 4.3, 7.456], [3.97, 8.066, 12.521], [5.981, 8.136, 6.197], [7.017, 0.784, 11.396], [1.528, 5.65, 5.246], [5.45, 3.382, 14.849], [9.491, 1.085, 6.366], [6.066, 3.74, 9.213], [8.904, 10.156, 5.914], [3.611, 9.394, 7.692], [0.962, 7.053, 5.927], [5.725, 7.498, 14.82], [10.283, 8.28, 9.881], [8.43, 6.422, 9.614], [1.103, 0.022, 9.699], [6.519, 4.833, 10.375], [7.887, 9.739, 11.528], [4.77, 9.011, 11.484], [8.875, 8.168, 7.64], [4.966, 9.235, 8.583], [0.256, 5.11, 7.959], [2.791, 0.716, 16.58], [8.056, 5.334, 10.726], [3.306, 9.262, 6.093], [0.231, 9.616, 10.727], [5.472, 0.226, 9.103], [8.444, 2.309, 6.146], [2.523, 6.564, 23.692], [2.609, 5.48, 20.075], [2.519, 1.314, 23.695], [2.376, 0.259, 20.013], [6.02, 9.004, 23.751], [10.106, 0.601, 13.932], [4.268, 1.354, 21.741], [5.995, 7.957, 19.825], [9.521, 5.192, 22.221], [4.271, 2.607, 23.325], [0.772, 7.856, 23.323], [6.097, 9.486, 18.416], [7.77, 7.857, 23.322], [9.482, 2.189, 16.052], [0.745, 1.687, 19.595], [9.436, 8.058, 19.928], [7.77, 1.356, 21.74], [0.771, 2.606, 23.324], [7.58, 1.185, 16.294], [2.521, 9.004, 23.754], [9.44, 2.735, 19.558], [0.772, 4.078, 21.935], [0.767, 1.355, 21.739], [2.521, 3.755, 23.752], [9.519, 6.561, 23.693], [7.768, 6.606, 21.738], [9.469, 0.228, 20.13], [4.282, 6.901, 19.6], [6.019, 6.563, 23.693], [9.521, 3.752, 23.746], [1.426, 5.727, 17.667], [2.523, 10.442, 22.226], [9.434, 9.403, 18.502], [6.02, 1.314, 23.695], [6.02, 5.193, 22.222], [8.514, 10.036, 15.623], [9.508, 5.483, 19.797], [7.83, 6.733, 19.598], [4.181, 1.485, 19.654], [7.77, 9.329, 21.935], [6.021, 10.443, 22.225], [9.521, 9.001, 23.746], [6.021, 3.754, 23.75], [7.783, 1.647, 19.693], [4.268, 6.604, 21.736], [7.502, 5.446, 17.941], [3.19, 0.037, 14.207], [4.446, 5.548, 18.074], [6.075, 5.383, 20.087], [4.27, 4.077, 21.935], [4.27, 7.855, 23.323], [7.857, 0.252, 18.164], [0.807, 4.272, 11.941], [7.771, 2.607, 23.323], [0.911, 6.978, 16.153], [5.944, 4.044, 18.437], [4.271, 9.327, 21.936], [2.529, 2.762, 19.986], [2.301, 9.69, 17.956], [2.624, 4.171, 18.494], [9.522, 10.442, 22.223], [0.774, 9.329, 21.936], [2.521, 5.192, 22.223], [7.77, 4.079, 21.934], [0.415, 8.225, 17.732], [9.528, 3.172, 13.711], [4.227, 2.923, 18.11], [0.979, 3.119, 18.04], [6.725, 2.274, 14.684], [9.521, 1.31, 23.696], [0.77, 6.603, 21.738], [0.553, 0.233, 18.139], [10.408, 5.352, 13.589], [4.522, 9.248, 15.586], [4.505, 0.139, 11.443], [7.745, 8.136, 17.948], [7.583, 2.996, 12.728], [5.947, 0.019, 16.444], [2.023, 8.657, 13.67], [9.964, 5.58, 15.747], [7.445, 2.735, 17.736], [9.513, 4.091, 17.688], [1.446, 2.213, 14.77], [4.959, 8.086, 17.415], [4.227, 10.347, 18.446], [6.119, 6.525, 16.658], [4.06, 2.525, 14.907], [0.799, 6.856, 19.555], [5.708, 4.377, 16.096], [6.014, 2.69, 19.922], [5.894, 6.667, 12.961], [6.093, 0.201, 20.1]]}, "structure_after_r2SCAN": {"cell_angstrom": [10.5, 10.5, 29.0], "elements": "O O O O Si O O Si O O O Si O O Si O O Si O O O O O O O O O O Si O Si O Si O O Si O Si O O O O Si O Si O O Si O O Si Si Si O O Si O O O O O Si Si O Si Si O Si Si Si O O O O O O O O O O Hf Hf Hf Hf Hf O Hf O O Hf Hf O O O O O O O O Hf O O O Hf Hf O Hf O O Hf Hf O Hf O O Hf O O O O O O Hf O O Hf Hf Hf O O Hf Hf Hf O Hf O O O O O O O O O Ho Lu O O Ho O Lu O O Ho O O O Lu O Lu O O Ho O", "tags": "01000010101100001000110010110110011101110110101010101000111111100011011021212121222121112212122222112212122111122221211112211211211122221111122111111111111111111111", "positions_angstrom": [[1.927, 1.31, 7.642], [2.691, 7.904, 18.931], [3.949, 4.829, 5.87], [0.362, 1.265, 5.521], [1.901, 1.433, 6.009], [4.692, 8.739, 5.386], [6.303, 8.77, 11.946], [2.369, 4.428, 6.0], [8.942, 3.916, 10.79], [0.579, 6.617, 7.444], [10.45, 8.338, 14.453], [2.871, 1.266, 14.87], [9.398, 4.539, 7.221], [5.057, 4.369, 8.071], [8.849, 8.543, 6.066], [2.846, 0.21, 5.494], [8.325, 9.261, 13.069], [0.757, 1.27, 8.758], [10.086, 7.746, 5.345], [2.122, 8.178, 5.865], [9.323, 10.374, 11.087], [8.072, 5.906, 12.176], [7.41, 8.107, 5.433], [7.438, 3.297, 8.447], [5.501, 2.542, 10.188], [5.612, 6.641, 6.68], [4.669, 8.37, 9.913], [1.109, 9.139, 11.877], [5.364, 5.053, 6.64], [2.524, 8.354, 15.815], [5.572, 0.93, 10.496], [6.166, 9.104, 7.504], [8.04, 3.655, 6.97], [1.557, 6.369, 14.038], [0.28, 5.105, 9.538], [8.822, 7.937, 9.231], [9.86, 1.13, 7.953], [10.353, 1.958, 14.476], [5.887, 4.084, 13.199], [0.593, 2.542, 9.753], [2.357, 2.89, 5.447], [7.733, 8.804, 10.053], [9.418, 9.558, 14.26], [6.804, 4.389, 6.159], [0.162, 3.86, 10.567], [1.598, 4.3, 7.456], [3.989, 7.996, 12.48], [5.981, 8.136, 6.197], [6.999, 0.742, 11.358], [1.528, 5.65, 5.246], [5.495, 3.233, 14.594], [9.491, 1.085, 6.366], [6.065, 3.74, 9.212], [8.904, 10.156, 5.914], [3.611, 9.394, 7.692], [0.962, 7.053, 5.927], [5.831, 7.263, 14.554], [10.258, 8.225, 9.873], [8.434, 6.354, 9.473], [1.059, -0.007, 9.657], [6.518, 4.854, 10.348], [7.837, 9.657, 11.518], [4.759, 8.982, 11.463], [8.875, 8.168, 7.64], [4.966, 9.235, 8.583], [0.256, 5.11, 7.959], [2.731, 0.641, 16.34], [8.075, 5.338, 10.659], [3.306, 9.262, 6.093], [0.194, 9.584, 10.687], [5.452, 0.235, 9.072], [8.444, 2.309, 6.146], [2.495, 6.394, 23.413], [2.588, 5.318, 19.805], [2.491, 1.144, 23.416], [2.365, 0.091, 19.706], [5.993, 8.834, 23.472], [10.097, 0.486, 13.822], [4.24, 1.184, 21.462], [5.956, 7.785, 19.509], [9.494, 5.023, 21.942], [4.243, 2.437, 23.046], [0.744, 7.686, 23.043], [6.055, 9.322, 18.131], [7.742, 7.687, 23.043], [9.494, 2.111, 15.851], [0.714, 1.508, 19.322], [9.394, 7.911, 19.584], [7.742, 1.187, 21.461], [0.743, 2.436, 23.044], [7.623, 1.054, 16.099], [2.494, 8.834, 23.475], [9.409, 2.572, 19.292], [0.745, 3.908, 21.655], [0.739, 1.185, 21.46], [2.494, 3.585, 23.473], [9.492, 6.391, 23.414], [7.74, 6.436, 21.459], [9.448, 0.061, 19.829], [4.242, 6.718, 19.347], [5.991, 6.393, 23.414], [9.493, 3.582, 23.467], [1.422, 5.548, 17.427], [2.496, 10.273, 21.947], [9.398, 9.259, 18.141], [5.993, 1.144, 23.416], [5.993, 5.023, 21.943], [8.747, 9.876, 15.699], [9.501, 5.322, 19.511], [7.816, 6.579, 19.322], [4.168, 1.326, 19.38], [7.743, 9.159, 21.656], [5.993, 10.273, 21.946], [9.494, 8.831, 23.467], [5.994, 3.585, 23.47], [7.755, 1.482, 19.449], [4.241, 6.434, 21.457], [7.515, 5.255, 17.703], [3.206, -0.081, 13.983], [4.447, 5.408, 17.795], [6.043, 5.222, 19.816], [4.243, 3.907, 21.656], [4.243, 7.685, 23.044], [7.779, 0.092, 17.936], [0.865, 4.244, 11.903], [7.744, 2.437, 23.044], [0.936, 6.788, 15.944], [5.922, 3.886, 18.179], [4.243, 9.157, 21.657], [2.51, 2.591, 19.724], [2.306, 9.56, 17.65], [2.6, 3.982, 18.244], [9.495, 10.272, 21.944], [0.747, 9.159, 21.657], [2.494, 5.022, 21.943], [7.743, 3.909, 21.655], [0.405, 8.064, 17.44], [9.542, 3.048, 13.496], [4.212, 2.769, 17.84], [0.951, 2.959, 17.798], [6.76, 2.106, 14.462], [9.494, 1.14, 23.416], [0.742, 6.434, 21.459], [0.533, 0.067, 17.853], [10.284, 5.314, 13.435], [4.618, 9.054, 15.217], [4.483, 0.108, 11.399], [7.686, 7.939, 17.628], [7.636, 2.731, 12.558], [6.018, -0.16, 16.074], [2.008, 8.506, 13.556], [9.929, 5.451, 15.556], [7.428, 2.568, 17.484], [9.492, 3.944, 17.5], [1.475, 2.123, 14.513], [4.935, 7.973, 17.05], [4.23, 10.23, 18.118], [6.159, 6.39, 16.441], [4.091, 2.402, 14.628], [0.778, 6.718, 19.283], [5.747, 4.228, 15.831], [5.986, 2.53, 19.658], [5.896, 6.459, 12.725], [6.045, 0.029, 19.829]]}, "notes_on_the_results": {"known_limit": "Where our DFT code holds a lanthanide's 4f shell in the core, it uses pslibrary's PAW files with an added f projector. That projector was set by agreement with VASP, so a repeat in VASP isn't wholly independent. "}, "run_times": ["melt and quench of 2 cells with the learned potential PET-MAD, 64 runs (164 atoms): 3,390 to 8,119 s each on 4 vCPUs (AMD EPYC).", "r²SCAN relaxation in our DFT code, 128 runs (164 atoms): 139 to 1,400 s each on 16 vCPUs (AMD EPYC, Intel Xeon).", "HSE06 single point in our DFT code, 4 runs (164 atoms): 642 to 1,086 s each on 16 vCPUs (AMD EPYC, Intel Xeon)."]}